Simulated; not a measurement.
{"formula": "InS", "space_group": "I4/mmm", "property": "spin–orbit splittings at the band edges", "method": {"name": "r²SCAN with spin–orbit coupling", "program": "dft", "known_error": "In our tests on 11 semiconductors with no atom heavier than tellurium, r²SCAN's split-off energies were typically 5% under the measured ones (in Carrier and Wei, arXiv:cond-mat/0403409), while its gaps are usually too narrow, and its spin splittings have had only one test against measurement (Sakano et al., arXiv:1205.3005)."}, "notes": ["The bands, and so the gap, were made self-consistent with spin–orbit coupling, with no atom moved.", "The crystal has an inversion, which with time reversal keeps every level twofold, so no band's spins are split.", "Coordinates of k are in the reciprocal axes of the conventional cell."], "caution": "The crystal's structure or ground state is in some doubt; see the notes after the results.", "values": {"r²SCAN_gap_without_the_coupling_eV": 0.3, "r²SCAN_gap_with_the_coupling_eV": 0.3, "valence_top_at": "near k = (0.37, 0, 0)", "conduction_bottom_at": "zone-boundary point k = (0.5, 0.5, 0.5)", "valence_spin_splitting_meV": 0, "valence_spin_splitting_coefficient_α_eV_Å": 0, "conduction_spin_splitting_meV": 0, "conduction_spin_splitting_coefficient_α_eV_Å": 0}, "measured": ["Measured on InS (orthorhombic, Pnnm): band gap 1.9 eV.", "Measured on InS (β, orthorhombic, Pnnm): band gap 2.07 eV (indirect).", "Measured on InS (Pnnm): band gap 1.9 eV (single crystal, 300 K, optical measurements)."], "structure": {"cell": {"a": 3.98, "c": 11.274}, "sites": [["In", "4e", 0, 0, 0.1239], ["S", "4e", 0, 0, 0.3481]], "relaxed_in": "r²SCAN", "starting_structure": "a calculated one from the Materials Cloud three-dimensional crystals database, as copied in the data set Massive Atomic Diversity"}, "ground_state": {"method": "r²SCAN", "program": "dft", "energy_above_hull_meV_per_atom": 44, "magnetic_order": "none"}, "notes_on_the_results": {"notes": ["Without the coupling, neither edge is a threefold level that lies clear of the other bands, so no split-off energy is given.", "The remaining notes are on the crystal's structure and ground state.", "The crystal lies 44 meV per atom above another structure of this formula, one built by analogy with a form of InSe, in space group P6_3/mmc.", "Another structure of this formula, a measured one (COD 1540925) in space group Pnnm, lies 39 meV per atom below the crystal.", "In r²SCAN, a gap as narrow as this crystal's is often half the real one, or less."]}, "run_times": {"this_property": ["r²SCAN+SOC single point with band energies (4 atoms, 200 k-points, with a search for the band edges): 21 s on 16 vCPUs (Intel Xeon)."]}}